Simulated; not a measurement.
{"formula": "Sc3MnB7", "space_group": "Cmcm", "property": "altermagnetism and spin splitting", "method": {"name": "r²SCAN", "program": "dft", "known_error": "Its classing of a given order agreed with a second analysis for all 137 antiferromagnets in our tests, so it is as sure as the calculated order and structure."}, "notes": ["The remaining notes are on the crystal's structure and ground state.", "r²SCAN can give a metal moments that are too large, or that the real one lacks, and can choose the wrong order."], "caution": "The crystal's structure or ground state is in some doubt; see the notes after the results.", "structure": {"cell": {"a": 3.241, "b": 14.868, "c": 8.95}, "sites": [["Sc", "4c", 0, 0.2447, 0.25], ["Sc", "8f", 0, 0.1062, 0.5572], ["Mn", "4c", 0, 0.0514, 0.25], ["B", "4c", 0, 0.4482, 0.25], ["B", "8f", 0, 0.272, 0.533], ["B", "8f", 0, 0.368, 0.6508], ["B", "8f", 0, 0.4824, 0.5946]], "relaxed_in": "r²SCAN", "starting_structure": "a calculated one from the Alexandria database"}, "values": {"is_altermagnet": false, "largest_spin_moment_within_a_sphere_μB": 1.35}, "ground_state": {"method": "r²SCAN", "program": "dft", "energy_above_hull_meV_per_atom": 8, "magnetic_order": "antiferromagnetic", "kind_of_order_is_decided_in_this_method": false}, "notes_on_the_results": {"notes": ["In the calculated order, spins are parallel out to 3.24 Å, and opposed in all of the Mn–Mn pairs at 4.73 Å and in all at 5.73 Å. The real crystal's pattern can be another.", "It isn't an altermagnet, since an inversion takes one spin's atoms to the other's, which makes the two spins' bands the same at every k-point. None of the orders that were searched is one.", "The remaining notes are on the crystal's structure and ground state.", "The magnetic order is undecided, since the lowest states are too close to rank with confidence."]}}